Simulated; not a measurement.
{"formula": "ZnBe3Te4", "space_group": "P-43m", "property": "point defect", "of": {"defect": "Li on Zn's site"}, "method": {"name": "DD-RSH-CAM supercell at one k-point, with the atoms held where r²SCAN left them after a search in PBEsol, and corrected for its size", "program": "VASP 6.6.1, with our DFT code for the band gap and the permittivities, and pydefect 0.10.1 for the correction", "known_error": "Four deep acceptors' levels were 0.4 to 1.2 eV deeper than measured."}, "notes": ["Charges from +1 to −1 were calculated, in a supercell of 48 atoms whose images lie 10.0 Å apart. There, at one mean-value k-point, away from Γ, VASP relaxed nine defect structures with PBEsol, and then, with r²SCAN, the best at each charge that the defect held. A relaxation stops, often at its first step in the second functional, once it is predicted to gain under 4 meV more in the first or 8 meV in the second, and that gain is counted. One that runs out of steps may have up to 50 meV left. The size correction (after Kumagai and Oba) uses a static permittivity of 8.8.", "Only the nearest neighbours are listed, so longer bonds may be left out.", "A shallow level's depth isn't the hybrid's own, since the model takes its mass and permittivity from the study in r²SCAN.", "The remaining notes are on the crystal's structure and ground state.", "The gap in r²SCAN is typically 20 to 30% too narrow, by our tests.", "With spin–orbit coupling a gap in r²SCAN is usually too narrow, so it needn't be nearer the real one than the gap without."], "values": {"host_band_gap_eV": 3.01, "stable_charges": [0, -1], "transition_levels": [{"charges": "0/-1", "above_valence_band_eV": 0.12, "below_conduction_band_eV": 2.89, "kind": "shallow acceptor"}]}, "structure": {"cell": {"a": 5.777}, "sites": [["Zn", "1a", 0, 0, 0], ["Be", "3c", 0, 0.5, 0.5], ["Te", "4e", 0.2595, 0.2595, 0.2595]], "relaxed_in": "r²SCAN", "starting_structure": "a calculated one, made by putting other elements into a structure from the Materials Project or the Crystallography Open Database and relaxing it with the learned potential PET-OMat"}, "ground_state": {"method": "r²SCAN", "program": "our DFT code", "energy_above_hull_meV_per_atom": 17, "magnetic_order": "none"}, "notes_on_the_results": {"notes": ["VASP then ran DD-RSH-CAM on five of the defect's structures and on the perfect cell, with the atoms held. Those are the states that were stable in r²SCAN or might become so, and the hybrid hasn't tested any other charge. The valence-band top is the perfect cell's highest level, moved by r²SCAN's step from its k-point to the true top, and the gap of 3.0 eV is DD-RSH-CAM's by our DFT code. These values leave out spin–orbit coupling, which narrows the ground state's gap by 0.28 eV. DD-RSH-CAM's share of exact exchange falls from 100% at short range to 14% at long range, which is the inverse of the crystal's electronic permittivity, and is half way between at 0.4 Å.", "As the Fermi level rises through the gap, the defect's charge goes from 0 to −1. (0/−1) is shallow: no deeper state of its hole was found, and a hydrogen-like model with a calculated band mass of 0.67 free-electron masses binds it by roughly 0.12 eV. No positive state was found to be stable in the gap (though the crossing (+1/−1) lies only 0.11 eV inside the valence band).", "Counting from the valence-band top, the study from r²SCAN's energies, in HSE06's gap of 2.7 eV, has (0/−1) shallow, about 0.12 eV from the valence-band top by a hydrogen-like model.", "At a charge of −1, it has 4 Te at 2.60 Å, where Zn had 4 Te at 2.60 Å."]}, "run_times": {"this_property": ["Our DFT code, r²SCAN DFPT permittivity and Born charges with their ground state (8 atoms, 5×5×5 k-mesh, further k-points of its own for the field's response): 22 s on 4 vCPUs (AMD EPYC).", "Our DFT code, RPA@r²SCAN dielectric matrix at one q-point with its ground state (8 atoms, 4 k-points, 804 empty bands, 150 eV screening cutoff): 13 s on 16 vCPUs (AMD EPYC).", "Our DFT code, DD-RSH-CAM single point (8 atoms, 54 k-points): 21 s on 16 vCPUs (AMD EPYC).", "Our DFT code, r²SCAN single point (8 atoms, 54 k-points): 6 s on 4 vCPUs (AMD EPYC).", "Our DFT code, HSE06 single point (8 atoms, 54 k-points): 15 s on 16 vCPUs (AMD EPYC).", "Our DFT code, r²SCAN single point with band energies (8 atoms, 5×5×5 k-mesh, bands at 4 k-points): 8 s on 4 vCPUs (AMD EPYC).", "Our DFT code, r²SCAN DFPT Γ-point phonons, permittivity and Born charges with their ground state (8 atoms, 5×5×5 k-mesh, further k-points of its own for the field's response): 18 s on 16 vCPUs (AMD EPYC).", "pydefect, finite-size charge corrections, 14 runs: 2 to 3 s each on 4 vCPUs (AMD EPYC), summing to 33 s.", "Its runs, timed or not, include those on the perfect crystal, and the semilocal search for the defect's structures."]}}